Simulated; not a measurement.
{"formula": "C9H13NO3S2", "space_group": "Pmn2_1", "property": "refractive index and optical absorption", "method": {"name": "r²SCAN+rVV10 by independent particles, moved to HSE06's gap, without excitons, local fields, phonons or spin–orbit coupling", "program": "dft", "known_error": "In our tests on three crystals of molecules or rare-gas atoms the refractive index was 6 to 9% too high, partly because their relaxed cells are denser than the measured ones."}, "notes": ["Local fields, which are strong in a molecule or a molecular ion, would lower the index most along its bonds, and can halve the birefringence, though they hardly changed a carbonate's.", "The onsets rest on HSE06's gap, which is too narrow in such crystals, and leave out excitons, which lower a real edge and so take back much of that error, or reverse it. In our two tests, that gap lay 0.3 and 0.4 eV above the measured edge of absorption.", "Coordinates of k are in the reciprocal axes of the conventional cell.", "The remaining notes are on the crystal's structure and ground state.", "In a crystal of molecules, the gap in r²SCAN+rVV10 was typically 35 to 45% narrower than by G₀W₀ in our tests."], "caution": "Some of these results are doubtful; see the notes after them.", "structure": {"cell": {"a": 8.968, "b": 5.531, "c": 10.349}, "sites": [["C", "2a", 0, 0.0573, 0], ["C", "2a", 0, 0.3438, 0.2202], ["C", "2a", 0, 0.7562, 0.3026], ["C", "4b", 0.134, 0.1328, 0.0547], ["C", "4b", 0.1349, 0.2769, 0.1646], ["C", "4b", 0.1347, 0.4453, 0.4222], ["H", "2a", 0, 0.8601, 0.392], ["H", "4b", 0.1006, 0.7909, 0.247], ["H", "4b", 0.1185, 0.5432, 0.5121], ["H", "4b", 0.1405, 0.2525, 0.4415], ["H", "4b", 0.2341, 0.5095, 0.3731], ["H", "4b", 0.2408, 0.33, 0.2058], ["H", "4b", 0.2394, 0.0749, 0.0144], ["O", "2a", 0, 0.9449, 0.602], ["O", "4b", 0.136, 0.2518, 0.7255], ["N", "2a", 0, 0.4936, 0.3401], ["S", "2a", 0, 0.1103, 0.7125], ["S", "2a", 0, 0.8545, 0.8677]], "relaxed_in": "r²SCAN+rVV10", "starting_structure": "a measured one from the Crystallography Open Database"}, "values": {"refractive_index_at_long_wavelengths": 1.75, "electronic_permittivity": 3.05, "refractive_index_at_589_nm": 1.78, "refractive_index_at_589_nm_by_polarisation": {"along a": 1.78, "along b": 1.71, "along c": 1.85}, "birefringence_at_long_wavelengths": 0.124, "birefringence_at_589_nm": 0.144, "abbe_number": 31, "onset_of_direct_absorption_at_1_per_μm_eV": 5.15, "onset_above_band_gap_eV": 0.6, "onset_of_direct_absorption_at_10_per_μm_eV": 5.31, "direct_absorption_at_589_nm_per_μm": 0, "efficiency_of_an_ideal_solar_cell_0.5_μm_thick_by_direct_absorption_percent": 0.0}, "ground_state": {"method": "r²SCAN+rVV10", "program": "dft", "energy_above_hull_meV_per_atom": 193, "magnetic_order": "none"}, "notes_on_the_results": {"notes": ["Every transition is moved up by 0.99 eV, which makes the least direct gap 4.55 eV, as in HSE06. That is also its band gap.", "The transition across r²SCAN+rVV10's least direct gap, at the zone-boundary point k = (0, 0.5, 0), is forbidden or nearly so: its Kane energy 2|p|²/m is under 0.01 eV. The first transition at that point whose mean Kane energy is 1 eV or more lies 0.75 eV higher.", "Direct absorption that is under 1 per μm, but can still matter in a thick piece, begins at the least direct gap of 4.55 eV.", "Some polarisation reaches 1 per μm at 4.81 eV, but from 4.88 to 5.13 eV none does, and only at 5.25 eV do they all. By axis, it is first reached at 4.81 eV along a, 5.25 eV along b and 5.14 eV along c. In between, the strongest absorption falls back to 0.01 per μm, at 5.06 eV.", "Up to 12 eV, the mean ε₂, smoothed by 0.1 eV, has 6 peaks, of which the lowest in energy and the most prominent are 5.4 at 5.5 eV, 3.2 at 5.9 eV, 2.4 at 6.4 eV and 2.2 at 6.9 eV.", "A weaker band lies below the main absorption, and the onset at 1 per μm may be either's."]}, "run_times": {"this_property": ["HSE06 single point with band energies (56 atoms, 18 k-points, bands at 6 k-points): 39 s on 16 vCPUs (AMD EPYC).", "r²SCAN+rVV10 single point with independent-particle optics (56 atoms, 32 k-points, 213 bands, k·p interpolation between the k-points): 40 s on 16 vCPUs (AMD EPYC).", "r²SCAN+rVV10 single point with independent-particle optics (56 atoms, 32 k-points, 1 k-point for the optics, 83 empty bands): 28 s on 16 vCPUs (AMD EPYC).", "Together these used 29 vCPU-minutes."]}}